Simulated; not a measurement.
{"formula": "NiPS3", "space_group": "C2/m", "property": "a calculation that gave no result", "of": "relaxed structure and ground state", "method": {"name": "OFR2", "program": "VASP 6.6.1", "in_general": "The crystal is relaxed with density functional theory in VASP, a plane-wave PAW code, using OFR2, a meta-GGA functional that takes the density's Laplacian in place of the orbitals' kinetic energy, with spin. DFT starts from a learned potential's guess (PET-MAD or PET-OMat) where that lies near the starting structure, and from the starting structure too where the guess goes far. A few collinear magnetic orders are tried wherever a moment survives, and the relaxation keeps the starting symmetry unless such an order lowers it. All this is at 0 K, for perfectly ordered crystals, without zero-point energy, spin–orbit coupling, a Hubbard U or long-range dispersion forces. VASP gives the energies, forces and stresses, and our own optimiser moves the atoms and the cell, with the stress corrected for the finite cutoff. In our tests 14 of 17 magnets with up to four atoms gave a result, for 4 to 38 core-hours each, and most larger ones hadn't after three hours on 16 CPUs. Its stress missed its energy's slope by enough to move the volumes of elemental H, Mn and Fe by 4 to 5%, and its forces on Zr were noisy by up to 0.08 eV/Å. Two elements that it doesn't take here converged in it to energies that seem too low by over 0.1 eV per atom, and a compound could do the same."}, "notes": ["Its times may leave out other runs that it had begun."], "structure": {"relaxed_in": null, "starting_structure": "a calculated one from the Materials Project", "before_relaxation": {"space_group": "C2/m", "cell": {"a": 5.82, "b": 10.084, "c": 6.896, "beta": 106.22}, "sites": [["Ni", "4g", 0, 0.1669, 0], ["P", "4i", 0.4448, 0, 0.8351], ["S", "4i", 0.2305, 0, 0.2293], ["S", "8j", 0.2492, 0.3271, 0.2292]]}}, "notes_on_the_results": {"notes": ["The electrons settled in another state when the bands were calculated."]}, "run_times": {"this_calculation": ["VASP, OFR2 single point, 8 runs (10 atoms, light settings): from 2.5 min (48 k-points) to 11 min (24 k-points, spin-polarised) on 4 vCPUs (AMD EPYC), summing to 54 min.", "VASP, OFR2 single point, 22 runs (spin-polarised): from 2.8 min (10 atoms, 120 k-points, light settings) to 28 min (10 atoms, 144 k-points) on 16 vCPUs, summing to 3.9 h.", "The learned potential PET-OMat, finite-difference Hessian to precondition DFT's relaxation, 4 runs: from 9 s to 11 s (both of those: 20 atoms) on 4 vCPUs (Intel Xeon), summing to 40 s.", "VASP, OFR2 relaxation, 3 runs (spin-polarised): from 28 min (10 atoms, 100 k-points, 3 steps) to 2.4 h (20 atoms, 12 k-points, 10 steps) on 16 vCPUs (AMD EPYC), summing to 3.5 h.", "VASP, OFR2 relaxation (20 atoms, 60 k-points, spin-polarised, 6 steps): 71 min on 32 vCPUs (AMD EPYC).", "VASP, OFR2 single point with band energies, 3 runs (20 atoms, 60 k-points, bands at 112 k-points, spin-polarised): 44 to 49 min each on 32 vCPUs (AMD EPYC), summing to 2.4 h.", "Together these used 235 vCPU-hours."]}}